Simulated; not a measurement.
{"material": "amorphous SiO₂/largely crystalline HfO₂ with an oxide layer of 75% Sc and 25% Zr", "family": "dipole layers between amorphous silica and largely crystalline hafnia", "design": {"dopant": "Sc", "codopant": "Zr", "share": 25}, "added_cations_1e14_per_cm2": {"Sc": 5.44, "Zr": 1.81}, "method": "Learned potentials made this structure. NEP89 quenched the two films, and PET-MAD relaxed them, and then, with every mass set to 25 u, melted the middle of the stack at 5000 K, held it at 3200 K for 4.5 ps, cooled it to 1400 K in 9 ps and then to 100 K, and relaxed it. r²SCAN at 500 eV (PAW, Γ point, dipole correction) then relaxed it for up to 12 steps, towards 0.12 eV/Å. Atoms tagged 0 stayed where the potentials put them, and those tagged 2 moved as one body. The undoped stacks' and crystalline oxides' values were calculated beforehand in the DFT code, with the same PAW files. A threshold shift is the vacuum step of a blank, which is the same stack with a layer of HfO₂, less this stack's.", "check_against_measurements": "This method missed its check: for six elements, differences between mean shifts were 0.32 V off, where 0.25 was allowed and predicting no change gives 0.44. That supports a large change's direction, and not its size. The other quantities are unchecked. Measured with Sc alone, in other stacks: −0.05 V for a whole film of its oxide, with fixed charge taken out (Adachi et al., ECS Transactions 11(4), 157, 2007). No measured shift was compared for Zr.", "limits": "There is no silicon channel, gate metal or fixed charge, and the layer was put at the interface by hand. The potentials have no explicit long-range electrostatics. PET-MAD's energies favour large dipoles more than r²SCAN's do, so it probably exaggerates differences between layers. The slab's free faces can set its gap. The melt's height is fixed by an assumed volume for each oxide, which the added thickness mostly repeats.", "note": "This is one small glass. Its step scatters from glass to glass by 0.6 to 1.2 V, depending on the layer, so only the mean of many is a prediction. A state's shares are as the DFT code divides it among the atoms, and another division would give other shares.", "zero_of_the_shifts": "The blank only adds HfO₂ to HfO₂, which should shift nothing, yet its vacuum step lies 0.26 ± 0.05 V from that of the stack with no layer, for an unknown cause. So the zero of these shifts is unsure by about that much, and those from the blank were mostly more negative than the measured ones. This layer's mean shift is negative from the blank and positive from the stack with no layer, so the calculation doesn't show which way it moves a threshold.", "threshold_shift_of_all_cells_V": {"mean": -0.124, "standard_error": 0.065, "cells": 127, "mean_from_the_stack_with_no_layer": 0.14}, "r2SCAN": {"vacuum_step_hafnia_less_silica_eV": -1.144, "slab_gap_eV": 3.852, "highest_filled_state_shares": {"O": 0.95, "Si": 0.0, "Hf": 0.04, "Zr": 0.0, "Sc": 0.01}, "lowest_empty_state_shares": {"O": 0.24, "Si": 0.01, "Hf": 0.04, "Zr": 0.09, "Sc": 0.62}, "threshold_shift_V": -0.53, "largest_force_left_eV_per_angstrom": 0.076, "dopants": {"Sc": {"effective_coordination_number": 4.56, "oxygen_bond_angstrom": 2.057, "share_of_its_oxygens_on_Si": 0.33, "share_of_its_oxygens_on_Hf": 0.62}, "Zr": {"effective_coordination_number": 5.43, "oxygen_bond_angstrom": 2.085, "share_of_its_oxygens_on_Si": 0.46, "share_of_its_oxygens_on_Hf": 0.46}}, "Si_O_Si_bridges": 42, "oxygens_on_one_Si": 12, "O_O_bonds": 0}, "structure_from_the_learned_potentials": {"cell_angstrom": [10.5, 10.5, 29.0], "elements": "O O O Si O O O Si Si Si O O O O Si O O O O O O O O O O Si Si O O O Si Si O Si O O Si O O O Si Si Si O Si O O Si O O O O O O O O Si O Si O O Si Si O Si O Si Si O Si O O O Hf O O Hf O O Hf O O O Hf O O Hf Hf Hf O O Hf Hf O O O Hf Hf O O O O O O O Hf O Hf Hf Hf O O O O O O O Hf O O Hf O O Hf O Hf O O O Hf Hf O Hf O O O O O O O O Hf Hf O Zr O O Sc O O O O O O Zr Sc O O Sc O Sc Sc O Sc O", "tags": "100111011010110110000010100110101110001000001010011100100010110000110111221221111112122221112211212222122111121212221111221121111111212112222121111111111111111111111", "positions_angstrom": [[6.083, 0.082, 12.01], [8.244, 7.063, 5.186], [1.873, 1.411, 7.005], [7.94, 3.474, 13.303], [9.287, 9.919, 16.691], [4.656, 4.057, 15.292], [1.326, 9.439, 7.274], [6.617, 4.753, 10.705], [10.11, 2.8, 9.612], [7.905, 9.722, 8.481], [4.886, 0.935, 14.317], [9.821, 8.393, 6.464], [7.506, 4.305, 14.667], [9.418, 2.902, 13.371], [4.308, 3.884, 6.394], [1.764, 1.795, 12.119], [2.388, 6.615, 10.244], [9.495, 9.501, 8.811], [7.973, 9.884, 5.27], [5.726, 4.216, 5.671], [7.394, 2.097, 5.538], [3.8, 10.243, 7.499], [6.845, 2.191, 13.493], [7.485, 3.846, 7.587], [7.328, 5.642, 9.526], [7.238, 3.66, 5.974], [0.405, 1.994, 6.754], [1.068, 3.307, 10.098], [5.868, 3.484, 10.019], [1.698, 5.361, 7.741], [5.369, 7.284, 11.827], [2.68, 9.256, 8.122], [7.57, 4.239, 11.927], [2.798, 8.129, 10.814], [9.49, 1.768, 10.666], [7.784, 0.582, 7.6], [1.443, 4.853, 6.21], [3.001, 4.612, 5.7], [1.738, 4.299, 12.549], [8.394, 4.509, 5.196], [8.338, 4.94, 8.445], [3.43, 1.327, 7.395], [1.965, 6.646, 8.68], [0.536, 7.417, 8.737], [7.158, 9.532, 11.386], [4.382, 4.26, 7.998], [9.313, 4.188, 9.465], [0.031, 8.687, 7.867], [7.431, 8.528, 7.443], [2.402, 9.358, 9.77], [4.432, 8.141, 10.847], [6.825, 8.018, 11.828], [0.649, 3.451, 6.118], [0.347, 5.81, 5.407], [7.066, 9.754, 9.82], [4.195, 2.248, 6.307], [9.213, 5.822, 5.722], [9.158, 5.789, 7.349], [1.803, 4.44, 14.15], [9.852, 1.128, 5.874], [2.241, 9.837, 14.69], [2.057, 3.212, 11.371], [8.248, 0.815, 6.047], [3.086, 7.684, 8.061], [8.273, 8.459, 6.027], [10.147, 2.132, 8.15], [8.769, 9.689, 13.715], [4.372, 3.335, 9.378], [3.798, 1.894, 8.867], [6.224, 0.655, 13.496], [2.249, 8.246, 12.323], [4.736, 7.294, 13.315], [9.197, 1.153, 21.538], [5.274, 9.989, 22.239], [6.349, 6.474, 16.221], [4.0, 2.847, 23.437], [5.473, 6.31, 21.926], [4.704, 9.773, 19.97], [9.591, 7.972, 21.16], [3.205, 5.559, 19.465], [5.242, 9.691, 16.888], [7.819, 3.07, 19.485], [1.034, 9.903, 19.841], [2.893, 7.872, 23.183], [4.082, 7.5, 15.76], [1.105, 4.523, 21.744], [5.367, 2.777, 21.896], [7.827, 1.11, 23.075], [0.435, 6.519, 21.726], [7.649, 1.47, 16.02], [4.373, 1.818, 16.656], [7.933, 5.283, 16.589], [2.653, 4.526, 23.046], [3.454, 9.827, 23.632], [9.088, 4.037, 21.335], [7.277, 7.112, 20.845], [0.034, 2.721, 22.003], [1.196, 1.08, 18.608], [6.072, 8.258, 22.728], [6.922, 6.097, 23.424], [3.859, 4.43, 21.401], [6.387, 4.495, 21.519], [2.755, 2.302, 18.502], [8.787, 9.631, 23.037], [1.198, 8.467, 22.274], [0.576, 5.924, 16.546], [0.443, 2.68, 19.909], [4.528, 0.887, 18.631], [6.132, 4.292, 19.132], [8.048, 7.731, 22.598], [8.756, 9.703, 19.831], [9.196, 2.78, 23.556], [10.022, 5.978, 19.704], [1.522, 2.856, 23.609], [1.623, 6.281, 23.487], [1.177, 0.864, 22.068], [2.839, 10.255, 18.283], [8.529, 7.478, 19.342], [9.348, 6.719, 17.001], [5.162, 6.028, 19.862], [10.284, 9.96, 21.475], [3.926, 7.9, 21.525], [9.626, 4.008, 17.129], [5.239, 7.837, 17.415], [6.21, 0.167, 23.814], [9.563, 4.068, 19.27], [0.418, 4.932, 14.863], [5.207, 2.573, 19.757], [3.54, 7.459, 18.485], [2.878, 8.807, 19.811], [8.047, 1.053, 19.629], [6.596, 0.694, 18.399], [7.959, 4.423, 22.922], [7.243, 10.058, 14.27], [6.49, 1.048, 21.51], [9.568, 1.446, 18.301], [4.401, 4.635, 18.04], [6.72, 2.862, 23.405], [9.352, 6.156, 22.934], [3.876, 1.05, 21.561], [4.078, 6.138, 23.445], [0.299, 9.482, 15.576], [2.752, 1.246, 23.207], [1.01, 0.933, 16.499], [2.786, 7.878, 14.252], [9.895, 0.341, 14.131], [5.54, 5.738, 11.413], [3.194, 3.586, 16.946], [2.245, 3.061, 14.976], [7.732, 5.553, 18.634], [7.153, 8.292, 18.054], [1.945, 6.887, 20.283], [2.778, 5.73, 14.448], [3.478, 3.627, 10.706], [6.012, 2.655, 15.635], [9.536, 1.827, 16.369], [1.874, 5.057, 17.809], [6.683, 3.752, 17.18], [4.959, 5.93, 14.858], [1.25, 7.681, 15.781], [2.996, 1.106, 15.161], [10.332, 1.443, 12.368], [9.481, 8.42, 14.334], [7.266, 10.051, 16.856], [8.624, 9.856, 12.084]]}, "structure_after_r2SCAN": {"cell_angstrom": [10.5, 10.5, 29.0], "elements": "O O O Si O O O Si Si Si O O O O Si O O O O O O O O O O Si Si O O O Si Si O Si O O Si O O O Si Si Si O Si O O Si O O O O O O O O Si O Si O O Si Si O Si O Si Si O Si O O O Hf O O Hf O O Hf O O O Hf O O Hf Hf Hf O O Hf Hf O O O Hf Hf O O O O O O O Hf O Hf Hf Hf O O O O O O O Hf O O Hf O O Hf O Hf O O O Hf Hf O Hf O O O O O O O O Hf Hf O Zr O O Sc O O O O O O Zr Sc O O Sc O Sc Sc O Sc O", "tags": "100111011010110110000010100110101110001000001010011100100010110000110111221221111112122221112211212222122111121212221111221121111111212112222121111111111111111111111", "positions_angstrom": [[6.016, 0.198, 12.008], [8.244, 7.063, 5.186], [1.873, 1.411, 7.005], [7.933, 3.601, 13.295], [9.3, 10.118, 16.673], [4.672, 4.228, 15.233], [1.326, 9.439, 7.274], [6.622, 4.807, 10.699], [10.141, 2.836, 9.597], [7.905, 9.722, 8.481], [4.851, 1.135, 14.323], [9.821, 8.393, 6.464], [7.487, 4.494, 14.604], [9.402, 3.011, 13.463], [4.308, 3.884, 6.394], [1.789, 1.87, 12.104], [2.385, 6.626, 10.243], [9.495, 9.501, 8.811], [7.973, 9.884, 5.27], [5.726, 4.216, 5.671], [7.394, 2.097, 5.538], [3.8, 10.243, 7.499], [6.812, 2.348, 13.455], [7.485, 3.846, 7.587], [7.328, 5.67, 9.502], [7.238, 3.66, 5.974], [0.405, 1.994, 6.754], [1.118, 3.332, 10.03], [5.877, 3.525, 10.024], [1.698, 5.361, 7.741], [5.379, 7.374, 11.79], [2.68, 9.256, 8.122], [7.628, 4.305, 11.876], [2.801, 8.149, 10.788], [9.53, 1.854, 10.698], [7.784, 0.582, 7.6], [1.443, 4.853, 6.21], [3.001, 4.612, 5.7], [1.697, 4.374, 12.473], [8.394, 4.509, 5.196], [8.338, 4.94, 8.445], [3.43, 1.327, 7.395], [1.965, 6.646, 8.68], [0.536, 7.417, 8.737], [7.109, 9.664, 11.378], [4.382, 4.26, 7.998], [9.339, 4.218, 9.452], [0.031, 8.687, 7.867], [7.431, 8.528, 7.443], [2.393, 9.377, 9.753], [4.435, 8.154, 10.755], [6.818, 8.134, 11.792], [0.649, 3.451, 6.118], [0.347, 5.81, 5.407], [7.044, 9.841, 9.803], [4.195, 2.248, 6.307], [9.213, 5.822, 5.722], [9.158, 5.789, 7.349], [1.806, 4.579, 14.068], [9.852, 1.128, 5.874], [2.214, 9.991, 14.676], [2.072, 3.27, 11.334], [8.248, 0.815, 6.047], [3.086, 7.684, 8.061], [8.273, 8.459, 6.027], [10.147, 2.132, 8.15], [8.719, 9.859, 13.686], [4.387, 3.338, 9.375], [3.798, 1.894, 8.867], [6.166, 0.825, 13.482], [2.24, 8.326, 12.278], [4.734, 7.479, 13.263], [9.182, 1.547, 21.44], [5.258, 10.383, 22.141], [6.362, 6.721, 16.082], [3.984, 3.241, 23.338], [5.457, 6.704, 21.828], [4.696, 10.146, 19.925], [9.576, 8.363, 21.071], [3.183, 5.94, 19.348], [5.32, 9.804, 16.569], [7.8, 3.424, 19.422], [1.009, 10.267, 19.739], [2.877, 8.266, 23.085], [4.017, 7.576, 15.721], [1.09, 4.917, 21.645], [5.351, 3.171, 21.798], [7.811, 1.504, 22.976], [0.42, 6.913, 21.628], [7.683, 1.704, 15.957], [4.383, 2.068, 16.689], [7.922, 5.546, 16.468], [2.637, 4.92, 22.948], [3.438, 10.221, 23.533], [9.077, 4.445, 21.239], [7.27, 7.467, 20.755], [0.019, 3.115, 21.905], [1.165, 1.425, 18.514], [6.057, 8.652, 22.63], [6.906, 6.491, 23.326], [3.844, 4.824, 21.303], [6.372, 4.889, 21.421], [2.715, 2.677, 18.462], [8.771, 10.025, 22.939], [1.183, 8.862, 22.175], [0.52, 6.064, 16.453], [0.383, 3.038, 19.81], [4.489, 1.323, 18.707], [6.135, 4.693, 19.038], [8.032, 8.126, 22.5], [8.713, 10.07, 19.739], [9.18, 3.174, 23.458], [10.024, 6.362, 19.595], [1.506, 3.25, 23.51], [1.608, 6.675, 23.389], [1.161, 1.258, 21.97], [2.864, 10.639, 18.215], [8.52, 7.838, 19.266], [9.328, 6.98, 16.822], [5.149, 6.422, 19.747], [10.269, 10.354, 21.377], [3.911, 8.294, 21.427], [9.65, 4.316, 17.033], [5.243, 8.042, 17.285], [6.195, 0.561, 23.716], [9.523, 4.444, 19.19], [0.424, 5.095, 14.752], [5.187, 2.999, 19.688], [3.511, 7.834, 18.385], [2.878, 9.168, 19.714], [8.013, 1.413, 19.504], [6.518, 1.001, 18.312], [7.944, 4.817, 22.824], [7.216, 10.261, 14.256], [6.474, 1.442, 21.412], [9.544, 1.758, 18.175], [4.416, 5.029, 17.915], [6.705, 3.256, 23.306], [9.336, 6.55, 22.836], [3.861, 1.444, 21.462], [4.062, 6.532, 23.347], [0.255, 9.613, 15.53], [2.737, 1.64, 23.109], [1.02, 1.169, 16.428], [2.76, 8.028, 14.218], [9.871, 0.483, 14.11], [5.584, 5.809, 11.447], [3.227, 3.889, 16.87], [2.261, 3.237, 14.943], [7.755, 5.877, 18.532], [7.123, 8.554, 17.984], [1.948, 7.259, 20.207], [2.801, 5.854, 14.316], [3.505, 3.671, 10.696], [6.011, 2.841, 15.636], [9.562, 2.065, 16.218], [1.882, 5.35, 17.736], [6.683, 4.029, 17.123], [4.959, 6.091, 14.763], [1.211, 7.812, 15.664], [2.966, 1.245, 15.243], [10.359, 1.591, 12.409], [9.421, 8.579, 14.294], [7.25, 10.276, 16.8], [8.566, 10.016, 12.064]]}, "run_times": ["melt and quench of 2 cells with the learned potential PET-MAD, 64 runs (165 atoms): 1,986 to 4,777 s each on 4 vCPUs (AMD EPYC, Intel Xeon).", "r²SCAN relaxation, 128 runs (165 atoms): 116 to 967 s each on 16 vCPUs (AMD EPYC, Intel Xeon).", "HSE06 single point, 4 runs (165 atoms): 430 to 681 s each on 16 vCPUs (AMD EPYC)."]}